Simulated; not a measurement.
{"formula": "Ta", "space_group": "Im-3m", "property": "sound speeds, the Debye temperature, and rough estimates of the thermal conductivity", "method": {"name": "Christoffel's equation for sound, starting from the crystal as relaxed in SCAN", "program": "VASP 6.6.1", "run_in": "SCAN", "by_quantity": ["Debye temperature, longitudinal speed of sound, transverse speed of sound: SCAN, from the elastic constants"], "in_general": "The elastic constants, from strained cells in the ground state's own method, give the speeds and the Debye temperature. Cahill's model gives the conductivity of a glass, and Slack's formula a rough one for the crystal, with no scattering calculated and the anharmonicity guessed from Poisson's ratio. In our test on 51 measured crystals, with r²SCAN's elastic constants, Slack's was typically off by a factor of 2.6, either way. The ground state's own program gives the stresses. Our own scripts fit the elastic constants to them, and apply the published formulas."}, "structure": {"cell": {"a": 3.272}, "sites": [["Ta", "2a", 0, 0, 0]], "relaxed_in": "SCAN", "starting_structure": "a measured one from the Crystallography Open Database"}, "values": {"longitudinal_sound_speed_of_a_polycrystal_in_km/s": 4.04, "shear_sound_speed_of_a_polycrystal_in_km/s": 1.79, "Debye_mean_of_the_sound_speeds_in_km/s": 2.02, "highest_sound_speed_in_any_direction_in_km/s": 4.08, "lowest_sound_speed_in_any_direction_in_km/s": 1.75, "acoustic_impedance_of_a_polycrystal_in_MRayl": 69.4, "Debye_temperature_from_the_elastic_constants_in_K": 231, "least_lattice_thermal_conductivity_at_300_K_by_Cahill's_model_in_W/(m_K)": 0.59, "lattice_thermal_conductivity_at_300_K_by_Slack's_formula_in_W/(m_K)": null}, "notes_on_the_results": {"notes": ["Sound, from the elastic constants by VASP's SCAN: in a polycrystal 4.04 km/s lengthwise and 1.79 in shear, from a bulk modulus of 208 GPa, a shear modulus of 54.7 GPa and a density of 17.15 g/cm³. Its acoustic impedance is 69.4 MRayl.", "The three waves' speeds in km/s are 4.08, 1.75 and 1.75 along a. Over all directions they range from 1.75 to 4.08.", "Debye temperature: 231 K, from a mean speed of 2.02 km/s, which is over the single crystal's directions and weights the slowest waves most.", "Cahill's model gives 0.59 W/(m K) at 300 K for the conductivity that its lattice would have as a glass, which is roughly the least that it could have.", "In SCAN it is a metal, whose electrons carry and scatter heat, so Slack's estimate is left out."]}, "run_times": {"this_calculation": ["The learned potential PET-OMat, finite-difference Hessian to precondition DFT's relaxation, 2 runs (1 atom): 1 s each on 4 vCPUs (AMD EPYC).", "VASP, SCAN relaxation in a fixed cell for the elastic constants, 2 runs (1 atom, 29×29×29 k-mesh, 1 step): 3.9 to 4.3 min each on 16 vCPUs (AMD EPYC).", "Together these used 2.2 vCPU-hours."]}}